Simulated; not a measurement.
{"formula": "Mo3Rh5", "space_group": "Amm2", "property": "relaxed structure and formation energy", "method": {"name": "r²SCAN", "program": "dft", "known_error": "On alloys and other crystals with few anions or none in our tests, it missed measured formation enthalpies by 0.05 eV per atom and volumes by 1.5% on average. Its competing phases and elements may have used any of our builds. Put on one zero, their energies agreed within 0.13 meV per atom in nine of ten, but about one magnetic run in fifty ended in another state."}, "notes": ["A learned potential took the relaxation's first steps, and DFT finished it. No distortion of lower symmetry was looked for, except any that an order of spins or orbitals brings, so the crystal may be unstable against one.", "The hull is built from a list of measured and predicted phases of these elements, in the same method. Most of those were relaxed by a learned potential and then loosely by DFT, which in a few left the potential's cell as it was.", "In our tests the cohesive energies of 22 transition metals missed by 0.4 eV per atom on average, and a compound carries its elements' errors in proportion.", "The states at the Fermi level are averaged over about 0.1 eV.", "A label such as Mo1 counts that element's sites, in the structure's order.", "The formation energy is relative to bcc Mo and fcc Rh.", "Our list of phases has no other structure of this formula, so none was compared."], "structure": {"cell": {"a": 4.371, "b": 5.453, "c": 9.56}, "sites": [["Mo", "2a", 0, 0, 0], ["Mo", "2a", 0, 0, 0.4949], ["Mo", "2b", 0.5, 0, 0.6653], ["Rh", "2b", 0.5, 0, 0.1641], ["Rh", "4d", 0, 0.2483, 0.2447], ["Rh", "4e", 0.5, 0.2477, 0.9132]], "relaxed_in": "r²SCAN", "before_relaxation": {"source": "a calculated one, made by putting other elements into a structure from the Materials Project or the Crystallography Open Database and relaxing it with the learned potential PET-OMat", "space_group": "Amm2", "cell": {"a": 4.387, "b": 5.492, "c": 9.632}, "sites": [["Mo", "2a", 0, 0, 0], ["Mo", "2a", 0, 0, 0.495], ["Mo", "2b", 0.5, 0, 0.6664], ["Rh", "2b", 0.5, 0, 0.1627], ["Rh", "4d", 0, 0.249, 0.2439], ["Rh", "4e", 0.5, 0.2491, 0.9138]]}}, "values": {"formation_energy_eV_per_atom": -0.218, "energy_above_hull_meV_per_atom": 23, "cohesive_energy_eV_per_atom": 5.73, "band_gap_eV": 0.0, "states_at_fermi_level_per_eV_per_atom": 0.82, "unenhanced_sommerfeld_coefficient_mJ_per_K2_per_mol_of_atoms": 1.93, "density_g_per_cm3": 11.69, "volume_Å3_per_atom": 14.24, "magnetic_order": "none", "dimensions_of_bonding": 3, "is_polar": true, "nearest_neighbours_Å": {"Rh–Rh": 2.68, "Mo–Rh": 2.69}, "neighbours": {"Mo1": "10 Rh (2 at 2.69, 6 at 2.70 and 2 at 2.80 Å) and 2 Mo at 2.73 Å [anticuboctahedron]", "Mo2": "8 Rh (4 at 2.70 and 4 at 2.75 Å) and 4 Mo at 2.73 Å [anticuboctahedron]", "Mo3": "10 Rh (4 at 2.69, 4 at 2.73 and 2 at 2.78 Å) and 2 Mo at 2.73 Å [anticuboctahedron]", "Rh1": "8 Rh (4 at 2.68 and 4 at 2.75 Å) and 4 Mo (2 at 2.69 and 2 at 2.73 Å) [anticuboctahedron]", "Rh2": "6 Rh at 2.68 to 2.74 Å and 6 Mo at 2.69 to 2.80 Å [anticuboctahedron]", "Rh3": "6 Mo (4 at 2.70, 1 at 2.73 and 1 at 2.78 Å) and 6 Rh (1 at 2.70, 2 at 2.72 and 3 at 2.75 Å) [anticuboctahedron]"}, "lowest_mixture_of_other_formulas": [{"formula": "MoRh2", "space_group": "Pnma", "share_of_atoms": 0.938, "formation_energy_eV_per_atom": -0.256, "structure_is_from": "Alexandria"}, {"formula": "Mo", "share_of_atoms": 0.062}], "energy_above_that_mixture_meV_per_atom": 23}, "notes_on_the_results": {"notes": ["No lower state came from starting with parallel or opposed spins."]}, "run_times": {"relaxation_and_ground_state": ["The learned potential PET-MAD, first guess at the structure, which DFT may not use (8 atoms): 12 s on 4 vCPUs (AMD EPYC).", "r²SCAN single point, 18 runs (8 atoms): from 7 s (336 k-points, light settings) to 30 s (300 k-points, spin-polarised, light settings) on 4 vCPUs (AMD EPYC), summing to 6.1 min.", "r²SCAN single point, 3 runs (16 atoms, spin-polarised, light settings): from 18 s (150 k-points) to 25 s (168 k-points) on 16 vCPUs (AMD EPYC), summing to 63 s.", "r²SCAN relaxation, 2 runs (8 atoms): 11 s (336 k-points, 5 steps) and 16 s (891 k-points, 4 steps) on 16 vCPUs (AMD EPYC).", "r²SCAN single point with band energies (8 atoms, 441 k-points, bands at 317 k-points): 13 s on 16 vCPUs (AMD EPYC).", "Together these used 53 vCPU-minutes."]}}